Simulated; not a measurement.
{"formula": "Na2Tl2OsO6", "space_group": "C2/m", "property": "spin–orbit splittings at the band edges", "method": {"name": "r²SCAN with spin–orbit coupling", "program": "dft", "known_error": "In our tests on 11 semiconductors with no atom heavier than tellurium, r²SCAN's split-off energies were typically 5% under the measured ones (in Carrier and Wei, arXiv:cond-mat/0403409), while its gaps are usually too narrow, and its spin splittings have had only one test against measurement (Sakano et al., arXiv:1205.3005)."}, "notes": ["The bands, and so the gap, were made self-consistent with spin–orbit coupling, with no atom moved.", "The crystal has an inversion, which with time reversal keeps every level twofold, so no band's spins are split.", "Coordinates of k are in the reciprocal axes of the conventional cell.", "The remaining notes are on the crystal's structure and ground state.", "The ground state's two gaps alone don't show whether spin–orbit coupling has inverted the bands."], "caution": "Some of these results are doubtful; see the notes after them.", "values": {"r²SCAN_gap_without_the_coupling_eV": 0.17, "r²SCAN_gap_with_the_coupling_eV": 0.09, "valence_top_at": "Γ", "conduction_bottom_at": "zone-boundary point k = (0, 1, 0.5)", "valence_spin_splitting_meV": 0, "valence_spin_splitting_coefficient_α_eV_Å": 0, "conduction_spin_splitting_meV": 0, "conduction_spin_splitting_coefficient_α_eV_Å": 0}, "structure": {"cell": {"a": 5.852, "b": 9.766, "c": 6.213, "beta": 105.82}, "sites": [["Na", "4g", 0, 0.3412, 0], ["Tl", "4h", 0, 0.1732, 0.5], ["Os", "2a", 0, 0, 0], ["O", "4i", 0.1972, 0, 0.801], ["O", "8j", 0.1862, 0.1349, 0.1714]], "relaxed_in": "r²SCAN", "starting_structure": "a calculated one from the Alexandria database"}, "ground_state": {"method": "r²SCAN", "program": "dft", "energy_above_hull_meV_per_atom": 35, "magnetic_order": "none"}, "notes_on_the_results": {"notes": ["In so narrow a gap the coupling may have inverted the bands, which this calculation doesn't check.", "Without the coupling, neither edge is a threefold level that lies clear of the other bands, so no split-off energy is given.", "The remaining notes are on the crystal's structure and ground state.", "In r²SCAN, a gap as narrow as this crystal's is often half the real one, or less."]}, "run_times": {"this_property": ["r²SCAN+SOC single point with band energies (11 atoms, 100 k-points, with a search for the band edges over many further k-points): 15 s on 16 vCPUs (Intel Xeon)."]}}